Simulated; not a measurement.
{"step": "N(CH3)2* → CH3NCH2* + H*", "covered_by": "N*, 20 in the cell, or 14.8 a nm²", "face": "Mo₃Si(110)", "about": "Part of a network of reactions for the thermal atomic layer deposition of Mo3Si on itself. The slab was cut from the crystal at rev-vdW-DF2's lattice (a = 4.891 Å), and is 6.7 Å thick, with its lowest 44% of atoms held and Si outermost. In rev-vdW-DF2 it had the lowest surface energy of 15 endings of 5 low-index faces that aren't polar, each in its smallest cell, at chemical potentials midway between those of the film's equilibria with its two neighbouring solids. In rev-vdW-DF2's tests of this slab with Cl, CO and an adatom, a finer k-mesh than the energies' moved an energy of adsorption by up to 0.008 eV (0.5%), a wider cell (where the site was the same) by 0.005 eV (0.3%), and more held layers by 0.05 eV (3.1%), where the percentages are of those energies' mean size.", "method": "Plane-wave PAW DFT in our DFT code. rev-vdW-DF2 made the structures and vibrations, from starts that learned potentials proposed, and r²SCAN+rVV10, optB88-vdW and RPBE are single points on those structures. optB88-vdW is close kin to rev-vdW-DF2, so their agreement shows little. RPBE has no dispersion, so it binds large fragments too weakly, to the slab and to each other. A star marks what is adsorbed. Energies are electronic, with no zero-point energy unless they say so. PET-MAD ran with D3 dispersion. The slab is Mo48Si24, with its lowest 32 atoms held, in a cell of 1.35 nm² by 25 Å, with a dipole correction. Its k-mesh is 2×2 shifted for structures and 3×3 shifted for energies, which are extrapolated from a Gaussian smearing of 0.2 eV. Each energy had a search for lower electronic states. rev-vdW-DF2's also tested for a magnet, and the other methods have spin only where it found one. In a bond or a structure the slab's atoms are marked (s) and the layer's (l), and z is from the slab's highest atom under the layer alone. Atoms count as bonded within 1.22 times the sum of their covalent radii plus 0.1 Å, and hollows of different stacking aren't told apart. Wavenumbers are with the slab held still, so by the reduced mass the stretch of a bond to one of its atoms is too low, by up to about half where that atom is much the lighter. The layer is held still too, so the stretch of a heavy atom's bond to one of its light atoms can be several times too low. The layer's copies are spectators, and whatever the equation names is added to them. Every structure has that same count, which stay whole on the slab but are arranged anew, and its energy is taken against the layer alone, as its own search arranged it, which needn't be the lowest way. What is added can squeeze the spectators into the rest of a small cell, which can cost more than on a wide face at this coverage. Only a metal atom that is added, bare or in a complex, may bond to spectators, and not if one of its ligands is their like. Any other bond to one counts as another species, and so as another step. Whether such a layer would form, or last at a process's temperature, isn't tested here. Each reactant and product is at its lowest found, in a cell of its own with the whole layer.", "the_layer_alone_in_rev-vdW-DF2": {"copies_by_their_bonds": {"N to 2 Mo and 2 Si": 5, "N to 1 Mo and 1 Si": 5, "N to 4 Mo": 3, "N to 2 Mo and 1 Si": 2, "N to 4 Mo and 1 Si": 2, "N to 3 Mo and 1 Si": 2, "N to 1 Mo and 2 Si": 1}, "copies_under_a_slab_atom": 4, "it_rebuilds_the_face": "It moves atoms of the slab by up to about 1.5 Å."}, "search": "The learned potential PET-MAD began 18 scans and 40 guesses with the bonds half made, tried tops in 80 further arrangements of the spectators, and refined the lowest. DFT tried 3 of its lowest paths, and a lower one may exist. Moves between sites, of the spectators too, are taken to be faster than the step.", "known_errors": ["Against 15 barriers of small molecules on Ru, Rh, Ir and NiAl, derived from measurements (three are those of functionals that match molecular beams, one of them RPBE), the mean absolute error was 0.41 eV (46% of the mean size) in rev-vdW-DF2, 0.50 (55%) in r²SCAN+rVV10, 0.35 (39%) in optB88-vdW and 0.16 (18%) in RPBE. On average rev-vdW-DF2 put the 7 from the gas 0.56 eV (77%) too low, the 5 splittings on the surface 0.29 eV (31%) too low and the 3 recombinations 0.28 eV (22%) too high. In rev-vdW-DF2, 29 differences between them of over 0.2 eV (0.87 on average) were 58% off, and 86% had the right sign. So rev-vdW-DF2 missed our pass mark (0.2 eV and 25%, with differences under 50% off and 85% right in sign). RPBE met it. Trends between faces are barely tested. No measured case had a halogen, a precursor or a large ligand, or was on Mo or a silicide.", "That check is of clean faces. Among spectators only two values were checked, water's binding among O on Ru and CO's barrier to burning among O on Rh (with 0.44 of a layer, against the measured 0.5), and the mean absolute error was 0.18 eV (20% of the mean size) in rev-vdW-DF2, 0.33 (37%) in r²SCAN+rVV10, 0.18 (21%) in optB88-vdW and 0.27 (30%) in RPBE. These are too few for a pass.", "A lower arrangement may exist. A fragment that is no step's reactant has seldom had such a start.", "Of 161 random states and tops on covered faces, a search twice as long from another seed found one lower by over 0.1 eV for 29 (18%), by 1.12 eV at most, and only a higher one for 25. It found one for 1 of the 2 that had none.", "In 14 random cases with no spin in the narrower cells, VASP's r²SCAN+rVV10 gave the saddles' heights over their two ends within 0.008 eV of this program's on average (1.0% of their mean size), and 0.04 eV at worst."], "outcome": "The top is a saddle that was converged on DFT's forces, with a negative curvature along its mode. DFT relaxations from its two sides gave the structures before and after it. Those could stop at 0.05 eV/Å, so either may be a shelf and no true minimum.", "top_above_the_reactants_eV": {"covered": {"rev-vdW-DF2": 1.14, "r²SCAN+rVV10": 1.23, "optB88-vdW": 1.16, "RPBE": 1.3, "range": "0.16 eV, 13% of their mean size (0.09 eV without RPBE)"}, "clean": {"rev-vdW-DF2": 0.94, "r²SCAN+rVV10": 1.01, "optB88-vdW": 1.02, "RPBE": 1.06}}, "top_above_the_products_eV": {"covered": {"r²SCAN+rVV10": 1.79, "optB88-vdW": 1.38, "RPBE": 1.32}, "clean": {"rev-vdW-DF2": 0.57, "r²SCAN+rVV10": 0.6, "optB88-vdW": 0.58, "RPBE": 0.51}}, "reaction_energy_eV": {"covered": {"r²SCAN+rVV10": -0.56, "optB88-vdW": -0.22, "RPBE": -0.01, "signs": "too near zero to tell"}, "clean": {"rev-vdW-DF2": 0.37, "r²SCAN+rVV10": 0.41, "optB88-vdW": 0.44, "RPBE": 0.55}}, "rise_of_the_top_from_the_clean_face_eV": {"rev-vdW-DF2": -0.97, "r²SCAN+rVV10": -1.2, "optB88-vdW": -1.12, "RPBE": -1.11, "range": "0.23 eV, 21% of their mean size (0.23 eV without RPBE)", "signs": "agree"}, "rates": {"about": "By transition-state theory, at kT/h over the highest in free energy of the top and the two sides, with no tunnelling, diffusion or count of equivalent paths. Where two fragments meet, a constant is per site, and is to be multiplied by both coverages. The adsorbate's atoms vibrate harmonically on a rigid slab, with imaginary modes and those under 50 cm⁻¹ raised to that, which understates the entropy of what is loosely bound. They leave out the layer's own vibrations and the entropy of its arrangements.", "°C": [200, 300, 400], "forward": {"rev-vdW-DF2_zero_point_change_to_the_top_eV": -0.14, "rev-vdW-DF2_prefactor_over_the_top_at_300_°C_per_s": "1.9e+12", "log10_rate_constant_per_s": {"rev-vdW-DF2": [1.6, 3.5, 4.8], "r²SCAN+rVV10": [0.6, 2.7, 4.2], "optB88-vdW": [1.4, 3.3, 4.7], "RPBE": [-0.2, 2.0, 3.6], "range": [1.8, 1.5, 1.2], "range_without_RPBE": [1.0, 0.8, 0.6]}}, "backward": {"rev-vdW-DF2_zero_point_change_to_the_top_eV": -0.07, "rev-vdW-DF2_prefactor_over_the_top_at_300_°C_per_s": "3.4e+13", "log10_rate_constant_per_s": {"rev-vdW-DF2": [-1.4, 1.3, 3.2], "r²SCAN+rVV10": [-4.9, -1.6, 0.7], "optB88-vdW": [-0.5, 2.0, 3.8], "RPBE": [0.1, 2.5, 4.2], "range": [5.0, 4.1, 3.5], "range_without_RPBE": [4.4, 3.6, 3.1]}}}, "in_rev-vdW-DF2": {"apart": {"N(CH3)2*": "N to 1 Si", "CH3NCH2*": "C to 1 Si; N to 1 Si", "H*": "H to 1 Si"}, "along_the_path": {"before": {"eV_against_the_top_on_the_structures_mesh": -1.15, "parting_C1–H4_Å": 1.1, "bonded": "N to 1 Si"}, "top": {"eV_against_the_top_on_the_structures_mesh": 0.0, "parting_C1–H4_Å": 2.03, "bonded": "H to 1 Mo; N to 1 Si"}, "after": {"eV_against_the_top_on_the_structures_mesh": -0.12, "parting_C1–H4_Å": 3.06, "bonded": "H to 1 Mo; N to 1 Si"}}, "at_the_top": {"bonds_to_the_slab_Å": {"H4–Mo(s)": [1.77], "N5–Si(s)": [1.8]}, "own_bonds_Å": {"C1–H2": 1.09, "C1–H3": 1.09, "C1–N5": 1.31, "N5–C6": 1.47, "C6–H7": 1.1, "C6–H8": 1.1, "C6–H9": 1.1}, "bader_charge_e": -0.44, "bader_charges_e": {"C1": 0.57, "H2": 0.08, "H3": 0.13, "H4": -0.26, "N5": -1.43, "H7": 0.05, "H8": 0.04, "H9": 0.07}, "work_function_eV": {"the_layer_alone": 5.28, "with_it": 4.25}, "wavenumbers_cm-1": "168i 77 101 133 218 259 348 429 558 730 858 908 961 1072 1102 1229 1362 1406 1427 1443 1463 1540 2939 3010 3028 3041 3146", "to_the_nearest_spectators_Å": ["H3–N(l) 2.43", "H4–N(l) 2.43", "N5–N(l) 2.73"], "structure_Å": "C1 0.00 0.00 1.71; H2 -0.16 0.53 2.66; H3 0.64 0.47 0.97; H4 -1.40 0.98 0.62; N5 -0.34 -1.26 1.60; C6 -0.99 -1.99 2.70; H7 -2.02 -2.27 2.42; H8 -1.01 -1.37 3.60; H9 -0.41 -2.91 2.90; Mo(s) -1.68 0.92 -1.13; Si(s) -0.66 -1.81 -0.09; N(l) 2.69 1.69 0.48; N(l) 0.02 2.22 -0.91; N(l) -2.16 -1.06 -0.42"}}, "doubts": ["Some of these results are doubtful; see the notes after them."], "notes_on_the_results": {"doubts": ["N(CH3)2*, with the layer, moves an atom of the slab by about 2.01 Å, so it doesn't simply lie on the face as that was cut.", "CH3NCH2*, with the layer, moves an atom of the slab by about 1.56 Å, so it doesn't simply lie on the face as that was cut.", "H*, with the layer, moves an atom of the slab by about 1.63 Å, so it doesn't simply lie on the face as that was cut.", "The top, with the layer, moves an atom of the slab by about 2.0 Å, so it doesn't simply lie on the face as that was cut.", "The top is taken against the reactant's rearranged layer too."]}, "run_times": ["a search for a fragment's layers with the learned potential PET-MAD (100 atoms): 3,204 s on 16 vCPUs (AMD EPYC).", "anneals by molecular dynamics, and relaxations with a learned potential, and not DFT (92 atoms): 135 s on one shared H100.", "relaxations with a learned potential, and not DFT (92 atoms): 2 s on one shared H100.", "rev-vdW-DF2 relaxation of a slab in our DFT code, 5 runs (92 atoms): 107 to 157 s each on 16 vCPUs (AMD EPYC).", "rev-vdW-DF2 single point on a slab in our DFT code, with a search for lower electronic states, 6 runs (92 to 101 atoms): 55 to 1,298 s each on 16 vCPUs (AMD EPYC, Intel Xeon).", "a search for a fragment's poses with the learned potential PET-MAD (81 atoms): 355 s on 16 vCPUs (AMD EPYC).", "a search for a step's saddles with the learned potential PET-MAD, 2 runs (81 to 101 atoms): 612 to 2,752 s each on 16 vCPUs (AMD EPYC, Intel Xeon).", "a search for a fragment's poses among spectators with the learned potential PET-MAD (101 atoms): 1,482 s on 16 vCPUs (Intel Xeon).", "rev-vdW-DF2 search for a saddle and its ends in our DFT code, with the learned potential PET-MAD choosing the steps (101 atoms): 1,334 s on 16 vCPUs (AMD EPYC).", "r²SCAN+rVV10 single point on a slab in our DFT code, with a search for lower electronic states, 3 runs (92 to 101 atoms): 212 to 445 s each on 16 vCPUs (AMD EPYC, Intel Xeon).", "optB88-vdW single point on a slab in our DFT code, with a search for lower electronic states, 3 runs (92 to 101 atoms): 55 to 182 s each on 16 vCPUs (AMD EPYC, Intel Xeon).", "RPBE single point on a slab in our DFT code, with a search for lower electronic states, 3 runs (92 to 101 atoms): 50 to 74 s each on 16 vCPUs (AMD EPYC).", "rev-vdW-DF2 force constants of an adsorbate by finite differences in our DFT code, 2 runs (101 atoms): 467 to 486 s each on 16 vCPUs (AMD EPYC)."]}